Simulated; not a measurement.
{"formula": "CaGeO3", "space_group": "I4_1/a", "property": "point defect", "of": {"defect": "Sb on Ge's site", "site": ["Ge", "8d", 0, 0, 0.5]}, "method": {"name": "DD-RSH-CAM supercell at one k-point, with the atoms held where r²SCAN left them after a search in PBEsol, and corrected for its size", "program": "VASP 6.6.1, with our DFT code for the band gap and the permittivities, and pydefect 0.10.1 for the correction", "known_error": "Seventeen donors' levels were 0.19 eV from measured ones on average, but the six deeper than 0.1 eV were 0.4 off and the worst 1.7."}, "notes": ["VASP then ran DD-RSH-CAM on four of the defect's structures and on the perfect cell, with the atoms held. Those are the states that were stable in r²SCAN or might become so, and the hybrid hasn't tested any other charge. The valence-band top is the perfect cell's highest level, moved by r²SCAN's step from its k-point to the true top, and the gap of 6.4 eV is DD-RSH-CAM's by our DFT code. DD-RSH-CAM's share of exact exchange falls from 100% at short range to 29% at long range, which is the inverse of the crystal's electronic permittivity, and is half way between at 0.3 Å.", "Only the nearest neighbours are listed, so longer bonds may be left out.", "In our tests on nine oxides of Zn, Cd or main-group metals, DD-RSH-CAM's gap was always wider than the measured one, by 0.7 eV on average. So this gap may be too wide, and levels may lie nearer one edge or both than is given.", "The remaining notes are on the crystal's structure and ground state.", "The measured crystal that matches it was made under high pressure, and may be only metastable at normal pressure.", "The gap in r²SCAN is typically 20 to 30% too narrow, by our tests."], "caution": "Some of these results are doubtful; see the notes after them.", "values": {"host_band_gap_eV": 6.4, "stable_charges": [1, -1], "transition_levels": [{"charges": "+1/-1", "above_valence_band_eV": 5.46, "below_conduction_band_eV": 0.94}]}, "structure": {"origin_choice": 2, "cell": {"a": 12.519, "c": 12.363}, "sites": [["Ca", "8c", 0, 0, 0], ["Ca", "8e", 0, 0.25, 0.373], ["Ca", "16f", 0.1244, 0.0034, 0.2473], ["Ge", "4a", 0, 0.25, 0.125], ["Ge", "4b", 0, 0.25, 0.625], ["Ge", "8d", 0, 0, 0.5], ["Ge", "16f", 0.1266, 0.0148, 0.7429], ["O", "16f", 0.0305, 0.0666, 0.8292], ["O", "16f", 0.0406, 0.1468, 0.5346], ["O", "16f", 0.0423, 0.4569, 0.3606], ["O", "16f", 0.0677, 0.3332, 0.0331], ["O", "16f", 0.1391, 0.4739, 0.5563], ["O", "16f", 0.1717, 0.0384, 0.0503]], "relaxed_in": "r²SCAN", "starting_structure": "a measured one from the Crystallography Open Database"}, "ground_state": {"method": "r²SCAN", "program": "our DFT code", "energy_above_hull_meV_per_atom": 0, "magnetic_order": "none"}, "notes_on_the_results": {"notes": ["Charges from +1 to −1 were calculated, in a supercell of 80 atoms whose images lie 10.8 Å apart. There, at one mean-value k-point, away from Γ, VASP relaxed 13 defect structures with PBEsol, and then, with r²SCAN, the best at each charge that the defect held. A relaxation stops, often at its first step in the second functional, once it is predicted to gain under 4 meV more in the first or 8 meV in the second, and that gain is counted. One that runs out of steps may have up to 50 meV left. The size correction (after Kumagai and Oba) uses a static permittivity of 10.0 to 10.4 by axis. Of three sites it is on the one that is lowest at a charge of +1, by 0.67 and 1.24 eV in PBEsol. Its other charges were started only there, and on another site its levels may differ. Of the four sites that Ge has, only three were calculated.", "As the Fermi level rises through the gap, the defect's charge goes from +1 to −1. (+1/−1) lies 5.46 eV above the valence-band top and 0.94 eV below the conduction-band bottom. It takes more than one electron at once (negative U), and there the charge 0 lies 0.18 eV higher.", "Counting from the valence-band top, the study from r²SCAN's energies, in HSE06's gap of 4.6 eV, has (+1/0) at 3.59 eV; (0/−1) unsettled at 4.22 eV. That puts (+1/0) 0.98 eV below HSE06's conduction-band bottom. That study's energy at a charge of 0 isn't plain r²SCAN's, whose self-interaction tends to spread a carrier. The trapped electron's energy is taken from its orbital, as calculated in the same structure without that carrier. Not all of that study's levels are settled.", "At a charge of +1, it has 6 O at 1.96 to 2.00 Å, where Ge had 6 O at 1.88 to 1.95 Å. At a charge of −1, it has 6 O at 2.19 Å, where Ge had 6 O at 1.88 to 1.95 Å.", "With self-interaction taken out, the study in r²SCAN traps an electron 0.98 eV from the conduction-band bottom, at a charge of 0. Methods can differ by half an eV or more on such a carrier, even on one structure."]}, "run_times": {"this_property": ["Our DFT code, r²SCAN DFPT permittivity and Born charges with their ground state (80 atoms, 16 k-points, further k-points of its own for the field's response): 51 s on 16 vCPUs (AMD EPYC).", "Our DFT code, RPA@r²SCAN dielectric matrix at one q-point with its ground state (80 atoms, 1 k-point, 4,042 empty bands, 100 eV screening cutoff): 6.8 min on 16 vCPUs (AMD EPYC).", "Our DFT code, DD-RSH-CAM single point (80 atoms, 4 k-points): 4.2 min on 32 vCPUs (AMD EPYC).", "Our DFT code, r²SCAN single point (80 atoms, 16 k-points): 16 s on 16 vCPUs (AMD EPYC).", "Our DFT code, HSE06 single point (80 atoms, 4 k-points): 3.2 min on 32 vCPUs (AMD EPYC).", "Our DFT code, r²SCAN single point with band energies (80 atoms, 3×3×3 k-mesh, bands at 4 k-points): 24 s on 16 vCPUs (AMD EPYC).", "Our DFT code, r²SCAN DFPT Γ-point phonons, permittivity and Born charges with their ground state (80 atoms, 16 k-points, further k-points of its own for the field's response): 5.7 min on 16 vCPUs (AMD EPYC).", "pydefect, finite-size charge corrections, 20 runs: 2 to 3 s each on 4 vCPUs, summing to 42 s.", "Its runs, timed or not, include those on the perfect crystal, and the semilocal search for the defect's structures."]}}